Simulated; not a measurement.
{"formula": "SrBiMn2O6", "space_group": "I4mm", "property": "plasma frequency and Fermi velocity", "method": {"name": "r²SCAN+U (U = 1.7 eV on Mn)", "program": "The DFT code and BoltzTraP2 26.3.1", "known_error": "In our tests on 28 metals, its plasma frequencies missed the measured ones by 13% in the median and were mostly too high, most of all in the magnets Fe and FeSn, at 1.7 and 2.6 times the measured."}, "notes": ["BoltzTraP2 interpolated the bands from 163 irreducible k-points. The sums over the Fermi surface are at 300 K, without spin–orbit coupling. The plasma frequency is Drude's, unscreened. All electrons are taken to have one mean free path λ, which isn't calculated. Correlations that make electrons heavier are left out.", "These figures depend on the U, and this method can leave a real Mott insulator metallic.", "These are the figures of the magnetic order that is given, and can change much with that order.", "The remaining notes are on the crystal's structure and ground state.", "r²SCAN+U can choose the wrong magnetic order, or give one to a crystal that really has none."], "caution": "The crystal's structure or ground state is in some doubt; see the notes after the results.", "values": {"plasma_frequency_eV": 3.36, "rms_fermi_velocity_1e5_m_per_s": 7.23, "resistivity_times_mean_free_path_1e-16_ohm_m2": 31.7, "lowest_plasma_frequency_eV": 3.27, "highest_plasma_frequency_eV": 3.53, "resistivity_times_mean_free_path_along_best_axis_1e-16_ohm_m2": 30.6, "resistivity_times_mean_free_path_along_worst_axis_1e-16_ohm_m2": 32.2, "spin_polarisation_of_current_percent": 100}, "structure": {"cell": {"a": 5.478, "c": 7.803}, "sites": [["Sr", "2a", 0, 0, 0], ["Bi", "2a", 0, 0, 0.4555], ["Mn", "4b", 0, 0.5, 0.2567], ["O", "4b", 0, 0.5, 0.0129], ["O", "8c", 0.238, 0.238, 0.2738]], "relaxed_in": "r²SCAN+U (U = 1.7 eV on Mn)", "starting_structure": "a calculated one from the Materials Project"}, "ground_state": {"method": "r²SCAN+U", "program": "dft", "energy_above_hull_meV_per_atom": 18, "magnetic_order": "ferromagnetic"}, "notes_on_the_results": {"notes": ["The plasma frequency is 3.27 eV in the ab plane and 3.53 along c, with a root mean square of 3.36.", "The resistivity times λ is 32.2 × 10⁻¹⁶ Ω m² in the ab plane and 30.6 along c, with a harmonic mean of 31.7.", "The mean plasma frequency is 3.36 eV for the majority spin and 0.00 eV for the minority spin, which add in squares. In these sums the two spins have 0.10 and 0.00 states per eV and atom. With one relaxation time, the current's spin polarisation is 100%, in favour of the majority spin.", "The remaining notes are on the crystal's structure and ground state.", "The crystal's relaxation began in space group C2 with 10 atoms in the primitive cell, and ended within 0.03 Å of the higher symmetry of space group I4mm.", "Another structure of this formula, one from the Materials Project in space group Cm, lies 7 meV per atom below the crystal.", "The crystal comes out as a metal with its U, which suits insulators: a U favours moments, and an order of charges or orbitals that would open a gap can be missed."]}, "run_times": {"this_property": ["r²SCAN+U single point with band energies, 3 runs (10 atoms, 9×9×9 k-mesh, spin-polarised): from 8 s (bands at 66 k-points) to 18 s (bands at 320 k-points) on 16 vCPUs (AMD EPYC), summing to 38 s.", "BoltzTraP2, band interpolation and Boltzmann transport, 2 runs (10 atoms, 2 bands): 6 s (66 irreducible k-points) and 6 s (163 irreducible k-points) on 4 vCPUs (Intel Xeon).", "Together these used 11 vCPU-minutes."]}}